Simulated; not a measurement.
{"formula": "BaLaRh2Sb2", "space_group": "P-3m1", "property": "orbital make-up of the electronic states", "method": {"name": "r²SCAN+rVV10, with Löwdin's projections of the states", "program": "our DFT code", "known_error": "In our tests on 61 crystals, our DFT code and VASP agreed within 0.05 eV on a centre and 1 point on a share nine times in ten, but another choice of orbitals often changes a share by 10 to 60% of itself, and typically moves a centre by 0.1 eV, or by 0.3 for an early metal's d and 0.7 for a metal's p."}, "notes": ["Our DFT code projects the states on free atoms' orbitals, made orthogonal by Löwdin's method, and our own script averages over energy, so counts and shares are approximate.", "A shell's centre is the mean energy of the middle 80% of its filled states, over all its element's atoms, and its marks are the means around their 10% and 90% points. Its count includes its share of the bonds, so a formally empty shell has one too.", "Energies are from the Fermi level, and states are counted down to −12 eV, or −17 for Ba 5p, La 5d, Sb 5s and Sb 5p. A shell may have gaps between its marks, so its centre is a mean and needn't be a level. Weight in a distant band can pull a mark far out, and the centre too.", "Densities of states are of both spins, and are converged to about 5%, except beside narrow peaks and in dips. Those at the Fermi level are averaged over about 0.1 eV, so beside a steep edge they take in its tail.", "The rest of the states lies in shells that aren't named, such as most elements' outer s, or in no orbital, as between the atoms. Most metals' empty p shells aren't projected on, so their neighbours' counts and shares take in part of that weight.", "The empty d shell of Ba is projected on for the shares, and not for the counts.", "The d shells of Ba and La are wide enough to take in part of the neighbours' states, so their weight in the filled states and at the Fermi level can be too high.", "The f shell of La is empty in the free atom, so its count is mixed in from other states, and its weight in the filled states and at the Fermi level depends much on the projection.", "These states are calculated without spin–orbit coupling, which would split Ba 5p and Sb 5p."], "caution": "The crystal's structure or ground state is in some doubt; see the notes after the results.", "values": {"filled_shells": {"Ba 5p": {"electrons_per_atom": 6.0, "centre_eV": -13.46, "lower_mark_eV": -13.7, "upper_mark_eV": -12.9}, "La 5d": {"electrons_per_atom": 2.0, "centre_eV": -2.3, "lower_mark_eV": null, "upper_mark_eV": -0.5}, "La 4f": {"electrons_per_atom": 0.2, "centre_eV": -1.42, "lower_mark_eV": -3.8, "upper_mark_eV": -0.2}, "Rh 4d": {"electrons_per_atom": 8.5, "centre_eV": -1.98, "lower_mark_eV": -3.7, "upper_mark_eV": -0.7}, "Sb 5s": {"electrons_per_atom": 1.6, "centre_eV": -9.47, "lower_mark_eV": -9.9, "upper_mark_eV": -6.9}, "Sb 5p": {"electrons_per_atom": 3.7, "centre_eV": -2.8, "lower_mark_eV": -4.2, "upper_mark_eV": -0.4}}, "states_at_the_fermi_level_per_eV_per_atom": 0.76, "mean_states_per_eV_per_atom_in_ranges_from_the_fermi_level": {"−1.5 to 0 eV": 0.96, "−0.3 to 0 eV": 1.03, "0 to 0.3 eV": 0.83, "0 to 1.5 eV": 0.53}, "shares_at_the_fermi_level_percent": {"Rh 4d": 43, "Sb 5p": 31, "La 5d": 9, "Ba 5d": 7, "La 4f": 2, "Sb 5s": 1, "the rest": 6}, "states_at_the_fermi_level_per_eV_per_atom_of_its_element": {"Ba 5d": 0.34, "La 5d": 0.41, "La 4f": 0.085, "Rh 4d": 0.98, "Sb 5s": 0.025, "Sb 5p": 0.72}}, "structure": {"cell": {"a": 4.492, "c": 9.211}, "sites": [["Ba", "1a", 0, 0, 0], ["La", "1b", 0, 0, 0.5], ["Rh", "2d", "1/3", "2/3", 0.2804], ["Sb", "2d", "1/3", "2/3", 0.7365]], "relaxed_in": "r²SCAN+rVV10", "starting_structure": "a calculated one from the Alexandria database"}, "ground_state": {"method": "r²SCAN+rVV10", "program": "our DFT code", "energy_above_hull_meV_per_atom": 95, "magnetic_order": "antiferromagnetic"}, "notes_on_the_results": {"notes": ["Part of La 5d lies far down, among the s bands, which pull its lower mark down to −6.9 eV, so that isn't given as a value.", "Within 1.5 eV of the Fermi level the density of states, per eV and atom and averaged over about 0.1 eV, is highest (2.34) at the lower end of that range. Within 1.5 eV of the Fermi level it is lowest (0.30) at +0.50 eV.", "The remaining notes are on the crystal's structure and ground state.", "DFT often gives a metal weak moments that the real one lacks, so this one's may not be real."]}, "run_times": {"this_property": ["Our DFT code, r²SCAN+rVV10 single point with density of states, 2 runs (12 atoms, 243 k-points, 1,156-point k-mesh for the density of states, spin-polarised): 52 to 64 s each on 16 vCPUs (AMD EPYC).", "Of these, the runs added for the analysis of the shells (methods run: r²SCAN+rVV10) used 17 vCPU-minutes.", "Of these, the runs added for the analysis of the Fermi level (methods run: r²SCAN+rVV10) used 14 vCPU-minutes.", "A calculation may also rest on runs that weren't added for it."]}}